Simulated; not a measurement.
{"formula": "RbAgNpSe3", "space_group": "Cmcm", "property": "magnetic ground state among collinear orders", "method": {"name": "r²SCAN+rVV10", "program": "dft", "known_error": "On compounds of Ce, Yb and the actinides in our tests, it told rightly whether a magnet has a net moment or is an antiferromagnet in 29 of 41, and gave moments to 30 of 43 that have no magnetic order."}, "notes": ["The moments are spins alone, and a site's is that within a sphere whose radius is about 0.4 of its atom's shortest bond.", "A label such as Se1 counts that element's sites, in the structure's order.", "A partly filled 5f shell has several states in r²SCAN, and a calculation can end in one that is up to 0.1 eV per atom above the lowest, with another gap and another ranking of the magnetic orders.", "The moments on neptunium are the spins alone, without the orbital moment, which opposes the spin and is usually as large or larger. The real moments on neptunium, and their order, may be quite different, or they may vanish.", "r²SCAN puts the filled 5f levels of neptunium too high and the empty ones too low, so the real gap may be much wider than r²SCAN's."], "caution": "Some of these results are doubtful; see the notes after them.", "structure": {"cell": {"a": 4.228, "b": 14.816, "c": 10.81}, "sites": [["Rb", "4c", 0, 0.2538, 0.25], ["Ag", "4c", 0, 0.5421, 0.25], ["Np", "4a", 0, 0, 0], ["Se", "4c", 0, 0.9354, 0.25], ["Se", "8f", 0, 0.3731, 0.5411]], "relaxed_in": "r²SCAN+rVV10", "starting_structure": "a calculated one from the Open Quantum Materials Database"}, "values": {"magnetic_order": "antiferromagnetic", "kind_of_order_is_decided_in_this_method": false, "net_moment_μB_per_formula_unit": 0.0, "site_moments_μB": {"Ag": [0.03, -0.03], "Np": [3.1, -3.1], "Se1": [0.07, -0.07], "Se2": [0.07, -0.07]}, "list_of_orders": [{"order": "the ground state's order (spins opposed in none of the Np–Np pairs at 5.40 Å and all at 7.70 Å)", "energy_meV_per_magnetic_atom": -0.6}, {"order": "parallel spins", "energy_meV_per_magnetic_atom": 0}, {"order": "spins opposed in half of the Np–Np pairs at 5.40 Å and all at 7.70 Å", "energy_meV_per_magnetic_atom": 2.8}, {"order": "spins opposed in half of the Np–Np pairs at 5.40 Å and half at 7.70 Å", "energy_meV_per_magnetic_atom": 3.0}, {"order": "spins opposed in all of the Np–Np pairs at 5.40 Å and all at 7.70 Å", "energy_meV_per_magnetic_atom": 6.3}]}, "ground_state": {"method": "r²SCAN+rVV10", "program": "dft", "energy_above_hull_meV_per_atom": 0}, "notes_on_the_results": {"notes": ["By their coarse meshes of k-points, the list's energies can be several meV off.", "The magnetic order is undecided, since the lowest states are too close to rank with confidence. One of them has a net moment of 3.0 μB per formula unit, and the values are for another. Spins are parallel out to 6.86 Å, and opposed in all of the Np–Np pairs at 7.70 Å and in none at 8.46 Å. The spins form alternating (010) layers, 7.4 Å apart. The pairs that Se bridges at over 140° are Np–Se–Np at 5.40 Å (141°), all parallel.", "This is the lowest state found from ten collinear starts. The list's distances and energies, per Np, are from rougher runs with fewer k-points, on the structure relaxed from parallel spins. With the full k-points, and relaxed only where that promised a gain, this state lies 0.6 meV per Np below parallel spins. Relaxing this order promised next to no gain, so its structure is the one to which the parallel start relaxed. In the rougher runs, an opposed order at +3.0 meV per Np has a gap in r²SCAN+rVV10 that is 0.08 eV wider than parallel spins'. The list leaves out further states, from +3.3 up.", "Its bands and formation energy have no values with spin–orbit coupling, since the further runs for that didn't find the crystal's gap again, even without the coupling.", "The sizes of their spin moments in μB with the coupling, and in brackets without it, are: Np 2.94 (3.20)."]}}